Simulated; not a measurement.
{"formula": "Ca2Ga2O5", "space_group": "Ima2", "property": "surface energy and band edges", "of": {"face": "(0 1 1)", "terminations": ["Ca (out of Ca2O), with 2 O at 1.39 Å beneath it as cut", "CaO (out of Ca2O), with Ca2O2 at 0.15 Å beneath it as cut"]}, "method": {"name": "r²SCAN on a slab", "program": "dft"}, "notes": ["The cut shares one plane's atoms unevenly between the two sides, and a face that ends in a whole plane can have very different values.", "The cut breaks 21.3 Ca–O (2.31 to 2.95 Å) and 5.3 Ga–O (1.88 to 1.95 Å) bonds per nm², for the two new faces together.", "The slab's two sides differ, so its energy and stress are their means, and any pair of numbers is in the order of the terminations.", "The slab is bare and stoichiometric. A learned potential (PET-OMat) chose its cut.", "The remaining notes are on the crystal's structure and ground state.", "The gap in r²SCAN is typically 20 to 30% too narrow, by our tests."], "caution": "Some of these results are doubtful; see the notes after them.", "values": {"mean_surface_energy_J_per_m2": null, "ionisation_energy_eV": null, "electron_affinity_eV": null}, "structure": {"cell": {"a": 14.581, "b": 5.57, "c": 5.351}, "sites": [["Ca", "8c", 0.1071, 0.0276, 0], ["Ga", "4a", 0, 0, 0.4884], ["Ga", "4b", 0.25, 0.5706, 0.0354], ["O", "4b", 0.25, 0.6238, 0.3855], ["O", "8c", 0.0142, 0.7458, 0.2401], ["O", "8c", 0.1411, 0.0702, 0.4581]], "relaxed_in": "r²SCAN", "starting_structure": "a calculated one from the Materials Project", "slab": {"atoms": 180, "thickness_A": 19.3, "surface_cell": {"a": 8.25, "b": 13.69, "gamma": 94.3}}}, "ground_state": {"method": "r²SCAN", "program": "dft", "energy_above_hull_meV_per_atom": 9, "magnetic_order": "none"}, "notes_on_the_results": {"notes": ["As cut, the slab has an electric field inside, from a polar cut or from charge that passes between its sides, and it wasn't relaxed. Another termination of this face needn't have one. Such a field tilts a slab's levels, and makes its energy depend on its thickness. So its figures are unreliable, and none is given as a value."], "on_the_method": {"known_error": "None applies, since it gives no value."}}, "run_times": {"this_property": ["The learned potential PET-OMat, first guess at the structure, which DFT may not use (18 atoms): 9 s on 4 vCPUs (Intel Xeon).", "The learned potential PET-OMat, screening and relaxations of candidate slabs, 4 runs (at most 128 atoms): from 1.7 min (1 face) to 6.5 min (12 faces) on 16 vCPUs, summing to 13 min.", "r²SCAN relaxation in a fixed cell, 6 runs (cell with vacuum): from 3.9 min (72 atoms, 4 k-points, 8 steps) to 67 min (108 atoms, 4 k-points, 22 steps) on 16 vCPUs, summing to 1.9 h.", "r²SCAN single point, 20 runs: from 20 s (36 atoms, 42 k-points) to 25 min (108 atoms, 42 k-points, cell with vacuum) on 16 vCPUs, summing to 1.9 h.", "r²SCAN single point, 6 runs: from 18 s (18 atoms, 63 k-points) to 2.6 min (72 atoms, 3 k-points, cell with vacuum) on 4 vCPUs (AMD EPYC), summing to 6.7 min.", "r²SCAN single point, 2 runs (180 atoms, 28 k-points, cell with vacuum): 38 min each on 32 vCPUs (AMD EPYC).", "r²SCAN single point with band energies, 3 runs (108 atoms, cell with vacuum): from 7.4 min (8 k-points, bands at 18 k-points) to 12 min (6 k-points, bands at 17 k-points) on 16 vCPUs (AMD EPYC), summing to 27 min.", "r²SCAN single point with band energies, 2 runs (18 atoms, 32 k-points, bands at 1 k-point): 7 to 9 s each on 4 vCPUs (AMD EPYC).", "HSE06 single point, 4 runs: from 28 s (18 atoms, 32 k-points) to 44 min (72 atoms, 4 k-points, cell with vacuum) on 16 vCPUs, summing to 92 min.", "Together these used 137 vCPU-hours.", "These runs were for 7 cuts of its faces together."]}}